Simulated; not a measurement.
{"formula": "LaMg3Ge2", "space_group": "C2/m", "property": "electric field gradients and quadrupole couplings", "method": {"name": "r²SCAN", "program": "dft", "known_error": "In our tests on 74 crystals, 83 quadrupole couplings of various elements lay typically 10% from the measured ones, and within 25% four times in five, though small ones can be far off."}, "notes": ["The gradients are for atoms at rest. Vzz is the tensor's principal value of largest size. A coupling is the size of eQVzz/h, for the isotope's tabulated quadrupole moment Q (Stone, IAEA, INDC(NDS)-0833, 2021). A site's number counts its element's sites in the structure's order."], "caution": "Some of these results are doubtful; see the notes after them.", "structure": {"cell": {"a": 16.605, "b": 4.393, "c": 8.331, "beta": 117.43}, "sites": [["La", "4i", 0.1457, 0, 0.0623], ["Mg", "4i", 0.0492, 0, 0.3776], ["Mg", "4i", 0.3133, 0, 0.5511], ["Mg", "4i", 0.4015, 0, 0.3095], ["Ge", "4i", 0.204, 0, 0.7182], ["Ge", "4i", 0.4845, 0, 0.8362]], "relaxed_in": "r²SCAN", "starting_structure": "a calculated one from the Alexandria database"}, "values": {"sites": {"La": {"Vzz_1e21_V_per_m2": 4.47, "asymmetry": 0.19, "Vzz_axis": "towards a neighbouring Ge", "isotope": "139La", "quadrupole_coupling_size_MHz": 22.3, "highest_NQR_line_MHz": 4.75}, "Mg1": {"Vzz_1e21_V_per_m2": 0.99, "asymmetry": 0.1, "isotope": "25Mg", "quadrupole_coupling_size_MHz": 4.74, "highest_NQR_line_MHz": 1.42}, "Mg2": {"Vzz_1e21_V_per_m2": -0.49, "asymmetry": 0.77, "isotope": "25Mg", "quadrupole_coupling_size_MHz": 2.34, "highest_NQR_line_MHz": 0.642}, "Mg3": {"Vzz_1e21_V_per_m2": -0.46, "asymmetry": 0.81, "isotope": "25Mg", "quadrupole_coupling_size_MHz": 2.24, "highest_NQR_line_MHz": 0.61}, "Ge1": {"Vzz_1e21_V_per_m2": 3.82, "asymmetry": 0.36, "isotope": "73Ge", "quadrupole_coupling_size_MHz": 18.1, "highest_NQR_line_MHz": 2.98}, "Ge2": {"Vzz_1e21_V_per_m2": 9.37, "asymmetry": 0.2, "isotope": "73Ge", "quadrupole_coupling_size_MHz": 44.4, "highest_NQR_line_MHz": 7.38}}}, "ground_state": {"method": "r²SCAN", "program": "dft", "energy_above_hull_meV_per_atom": 86, "magnetic_order": "none"}, "notes_on_the_results": {"notes": ["At Mg1, Mg2, Mg3, Ge1 and Ge2, a coarser mesh of k-points may change the gradient by up to a quarter, or by 0.04 × 10²¹ V/m² where it is small.", "Where the asymmetry is near 1, Vzz's sign and axis say little."]}, "run_times": {"this_property": ["r²SCAN single point with electric field gradients, 2 runs (12 atoms): 14 s (384 k-points) and 24 s (768 k-points) on 16 vCPUs (AMD EPYC)."]}}